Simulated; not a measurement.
{"formula": "BaAg2GeSeS3", "space_group": "Cm", "property": "Seebeck coefficient against doping and temperature", "of": {"carriers": "holes"}, "method": {"name": "Boltzmann equation at a constant relaxation time, on HSE06's bands with spin–orbit coupling, as our own script fitted them to its levels and r²SCAN's", "program": "The DFT code and BoltzTraP2 26.3.1", "known_error": "In our tests on 16 doped crystals with gaps under 1 eV in r²SCAN, it missed 66 measured coefficients by 20 μV/K in the median, and nine in ten by under 70."}, "notes": ["BoltzTraP2 interpolated the bands from 214 k-points that symmetry leaves distinct, and misses further points near the edges by about 1 meV.", "Each mass is that of one parabolic band with as many holes and the same conductivity or Seebeck coefficient.", "The values without an axis are for grains of all orientations side by side. In so low a symmetry the axes are the conductivity's principal ones, which are found anew at each doping and temperature.", "While one sign of carrier conducts, the coefficient depends on how the relaxation time changes with energy, and not on its length. The second set of values has scattering in proportion to the density of states, which in doped crystals missed measurements by more, nearly always falling short, and sometimes had the wrong sign.", "Doping only moves the Fermi level in the static crystal's bands, which is crude at 10²¹ per cm³. Phonon drag and polarons are left out, and whether the crystal can be so doped or so heated isn't calculated.", "The remaining notes are on the crystal's structure and ground state.", "r²SCAN+rVV10 puts Cu's and Ag's filled d levels too high, so such a compound's gap is typically 0.6 to 1.1 eV too narrow, and can close."], "caution": "Some of these results are doubtful; see the notes after them.", "values": {"net_doping_per_cm3": [1e+18, 1e+19, 1e+20, 1e+21], "seebeck_coefficient_microvolt_per_K": {"300 K": [407, 216, 72, 32], "600 K": [500, 304, 131, 59], "900 K": [560, 363, 181, 84]}, "seebeck_coefficient_with_scattering_by_density_of_states_microvolt_per_K": {"300 K": [356, 170, 42, -26], "600 K": [444, 250, 84, -26], "900 K": [496, 299, 117, -15]}, "seebeck_coefficient_by_axis_microvolt_per_K": {"best conducting": {"300 K": [407, 216, 73, 33], "600 K": [501, 306, 133, 57], "900 K": [561, 364, 182, 77]}, "second": {"300 K": [407, 216, 71, 30], "600 K": [499, 303, 130, 59], "900 K": [558, 361, 180, 88]}, "third": {"300 K": [406, 215, 72, 32], "600 K": [499, 303, 131, 64], "900 K": [560, 363, 182, 90]}}, "conductivity_over_relaxation_time_1e18_per_ohm_m_s": {"300 K": [0.056, 0.55, 5.0, 32], "600 K": [0.052, 0.52, 4.8, 32], "900 K": [0.048, 0.48, 4.5, 30]}, "conductivity_over_relaxation_time_by_axis_1e18_per_ohm_m_s": {"best conducting": {"300 K": [0.068, 0.68, 6.3, 43], "600 K": [0.065, 0.64, 6.1, 41], "900 K": [0.06, 0.6, 5.7, 39]}, "second": {"300 K": [0.064, 0.64, 5.8, 35], "600 K": [0.06, 0.6, 5.5, 35], "900 K": [0.055, 0.55, 5.1, 34]}, "third": {"300 K": [0.034, 0.34, 3.0, 19], "600 K": [0.032, 0.31, 2.9, 19], "900 K": [0.029, 0.29, 2.7, 19]}}, "undoped_seebeck_coefficient_microvolt_per_K": {"900 K": -349}, "undoped_seebeck_coefficient_with_scattering_by_density_of_states_microvolt_per_K": {"900 K": -692}, "undoped_seebeck_coefficient_by_axis_microvolt_per_K": {"best conducting": {"900 K": -321}, "second": {"900 K": -346}, "third": {"900 K": -404}}, "undoped_conductivity_over_relaxation_time_1e18_per_ohm_m_s": {"900 K": 0.00044}, "undoped_conductivity_over_relaxation_time_by_axis_1e18_per_ohm_m_s": {"best conducting": {"900 K": 0.00052}, "second": {"900 K": 0.0005}, "third": {"900 K": 0.00029}}, "undoped_carriers_of_each_sign_per_cm3": {"900 K": 2700000000000000.0}, "fermi_level_below_the_valence_band_top_eV": {"300 K": [-0.06, 0.01, 0.14, 0.5], "600 K": [-0.17, -0.05, 0.12, 0.48], "900 K": [-0.31, -0.13, 0.09, 0.45]}, "conductivity_mass_in_electron_masses": {"300 K": [0.51, 0.51, 0.56, 0.87], "600 K": [0.54, 0.54, 0.58, 0.89], "900 K": [0.59, 0.59, 0.62, 0.93]}, "seebeck_mass_in_electron_masses": {"300 K": [0.51, 0.51, 0.54, 1.1], "600 K": [0.52, 0.53, 0.55, 1.0], "900 K": [0.56, 0.56, 0.59, 0.98]}, "highest_power_factor_over_relaxation_time_1e10_W_per_m_K2_s": {"300 K": 3.2, "600 K": 11, "900 K": 21}, "doping_at_that_power_factor_per_cm3": {"300 K": 1e+21, "600 K": 1e+21, "900 K": 1e+21}, "seebeck_coefficient_at_that_power_factor_microvolt_per_K": {"300 K": 32, "600 K": 59, "900 K": 84}, "with_a_coefficient_of_at_least_100_microvolt_per_K": {"highest_power_factor_over_relaxation_time_1e10_W_per_m_K2_s": {"300 K": 3.0, "600 K": 8.4, "900 K": 18}, "doping_at_that_power_factor_per_cm3": {"300 K": 3e+19, "600 K": 1e+20, "900 K": 5e+20}, "seebeck_coefficient_at_that_power_factor_microvolt_per_K": {"300 K": 135, "600 K": 131, "900 K": 101}}, "gap_of_these_bands_eV": 1.44}, "structure": {"cell": {"a": 8.077, "b": 9.672, "c": 6.331, "beta": 129.19}, "sites": [["Ag", "4b", 0, 0.2428, 0], ["Ba", "2a", 0.5018, 0, 0.487], ["Ge", "2a", 0.0178, 0, 0.51], ["Se", "2a", 0.6597, 0, 0.1103], ["S", "2a", 0.0416, 0, 0.8787], ["S", "4b", 0.1689, 0.1897, 0.5043]], "relaxed_in": "r²SCAN+rVV10", "starting_structure": "a calculated one from the Open Quantum Materials Database"}, "ground_state": {"method": "r²SCAN+rVV10", "program": "dft", "energy_above_hull_meV_per_atom": 5, "magnetic_order": "none"}, "notes_on_the_results": {"notes": ["The bands are r²SCAN's, corrected by a fit to HSE06's own levels at 41 k-points. Near the edges the fit misses a point that is left out of it by about 1 meV, on average.", "The bands have a gap of 1.44 eV, against a gap of 0.85 eV in r²SCAN with spin–orbit coupling.", "Within 0.3 eV of their top, the valence bands have maxima at the zone-boundary point k = (1, 0, −0.5) (one valley). Here k is in the reciprocal axes of the conventional cell. Valleys with a barrier of under 15 meV between them count as one.", "The undoped values hang on the gap, and the coefficient above all on the assumption that electrons and holes have the same relaxation time. At 900 K they hold only for a perfect crystal, since a real one's defects can outnumber so few carriers. At 300 and 600 K the gap is too wide for the sums to give them.", "The highest power factor is sought among the dopings of 10¹⁷ to 10²¹ per cm³ that give the coefficient the carriers' own sign, and leave the Fermi level within 0.5 eV of the gap. At 300, 600 and 900 K it is still rising at one of those limits. At 300, 600 and 900 K its coefficient is under 100 μV/K in size, so the carriers' own conduction of heat would leave a poor thermoelectric."]}, "run_times": {"this_property": ["r²SCAN single point, 2 runs (8 atoms): 12 s (60 k-points) and 22 s (192 k-points) on 4 vCPUs (AMD EPYC).", "r²SCAN single point with band energies (8 atoms, 5×5×5 k-mesh, bands at 203 k-points): 17 s on 16 vCPUs (AMD EPYC).", "r²SCAN single point with band energies (8 atoms, 5×5×5 k-mesh, bands at 32 k-points): 20 s on 4 vCPUs (AMD EPYC).", "r²SCAN+SOC single point with band energies, 6 runs (8 atoms, 90 k-points): from 8 s (bands at 4 k-points) to 81 s (bands at 81 k-points) on 16 vCPUs, summing to 3.5 min.", "Gaussian-process model of a hybrid's correction to the bands, 3 runs: 1 s each on 4 vCPUs (Intel Xeon), summing to 3 s.", "HSE06+SOC single point with band energies, 2 runs (8 atoms, 3×3×3 k-mesh, light settings): 2.8 min (bands at 13 k-points) and 3.6 min (bands at 18 k-points) on 16 vCPUs (Intel Xeon).", "BoltzTraP2, band interpolation and Boltzmann transport (8 atoms, 6 bands, 214 irreducible k-points): 11 s on 4 vCPUs (Intel Xeon).", "BoltzTraP2, band interpolation and search for valleys (8 atoms, 6 bands, 214 irreducible k-points): 9 s on 4 vCPUs (Intel Xeon).", "Together these used 2.8 vCPU-hours."]}}